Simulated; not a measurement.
{"formula": "AcSbO2Se", "space_group": "Cmcm", "property": "band gap", "method": {"name": "HSE06, without phonons or spin–orbit coupling, but for the values that name the coupling", "program": "dft", "known_error": "In our tests on 150 semiconductors to which it gave 1 to 4 eV, HSE06 missed the measured gap by 0.3 eV on average, and was up to about 1 eV too narrow in ionic ones."}, "notes": ["HSE06's band edges were sought on its k-mesh, at points where the ground state's bands lie at or near their edges, and where its own levels pointed to a narrower gap. So a place that symmetry doesn't fix is usually taken from those bands, and is only rough.", "The change that spin–orbit coupling makes to the gap is from HSE06 made self-consistent with it.", "In our tests on 16 gaps under 4 eV, HSE06 with the coupling was 0.2 eV narrower than measured on average, and it can be 1 eV narrower in an ionic crystal.", "Coordinates of k are in the reciprocal axes of the conventional cell."], "structure": {"cell": {"a": 5.698, "b": 12.5, "c": 5.562}, "sites": [["Ac", "4c", 0, 0.129, 0.25], ["Sb", "4c", 0, 0.4232, 0.25], ["O", "8e", 0.2735, 0, 0], ["Se", "4c", 0, 0.7532, 0.25]], "relaxed_in": "r²SCAN", "starting_structure": "a calculated one from the Alexandria database"}, "values": {"band_gap_eV": 3.09, "gap_type": "indirect", "valence_top_at": "near k = (0.25, 0, 0.15)", "conduction_bottom_at": "zone-boundary point k = (0, 1, 0)", "least_direct_gap_eV": 3.2, "least_direct_gap_at": "zone-boundary point k = (0, 1, 0)", "band_gap_with_spin_orbit_eV": 3.0, "least_direct_gap_with_spin_orbit_eV": 3.09}, "ground_state": {"method": "r²SCAN", "program": "dft", "energy_above_hull_meV_per_atom": 0, "band_gap_eV": 2.65, "band_gap_with_spin_orbit_eV": 2.57, "magnetic_order": "none"}, "run_times": {"this_property": ["HSE06 single point with band energies, 2 runs (10 atoms): 15 s (48 k-points, bands at 6 k-points) and 21 s (3×3×3 k-mesh, bands at 2 k-points) on 16 vCPUs.", "HSE06+SOC single point with band energies (10 atoms, 3×3×3 k-mesh, bands at 2 k-points): 5.4 min on 32 vCPUs (Intel Xeon).", "Together these used 3.0 vCPU-hours."]}}